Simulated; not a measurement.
{"formula": "CePaO4", "space_group": "I4_1/amd", "property": "orbital make-up of the electronic states", "method": {"name": "r²SCAN, with Löwdin's projections of the states", "program": "our DFT code", "known_error": "In our tests on 61 crystals, our DFT code and VASP agreed within 0.05 eV on a centre and 1 point on a share nine times in ten, but another choice of orbitals often changes a share by 10 to 60% of itself, and typically moves a centre by 0.1 eV, or by 0.3 for an early metal's d and 0.7 for a metal's p."}, "notes": ["Our DFT code projects the states on free atoms' orbitals, made orthogonal by Löwdin's method, and our own script averages over energy, so counts and shares are approximate.", "A shell's centre is the mean energy of the middle 80% of its filled states, over all its element's atoms, and its marks are the means around their 10% and 90% points. Its count includes its share of the bonds, so a formally empty shell has one too.", "What a shell has below the lowest energy that is counted, as in the 2s bands of N, O and F, is left out, so its count can be short.", "Energies are from the Fermi level, and states are counted down to −12 eV. A shell may have gaps between its marks, so its centre is a mean and needn't be a level. Weight in a distant band can pull a mark far out, and the centre too.", "In reality the 5f states of Pa are much changed by spin–orbit coupling and by correlation, which are left out, so their figures are only a rough guide.", "Densities of states are of both spins, and are converged to about 5%, except beside narrow peaks and in dips. Those at the Fermi level are averaged over about 0.1 eV, so beside a steep edge they take in its tail.", "Most metals' empty p shells aren't projected on, so their neighbours' counts and shares take in part of that weight.", "The d shells of Ce and Pa are wide enough to take in part of the neighbours' states, so their weight in the filled states and at the Fermi level can be too high.", "These states are calculated without spin–orbit coupling, which would split Ce 4f.", "The remaining notes are on the crystal's structure and ground state.", "Few compounds of Pa have been made, so a missing competing phase is likelier than usual.", "r²SCAN leaves the 4f electron of trivalent Ce at the Fermi level, which can make an insulator a metal. A partly filled 4f shell has several states in r²SCAN, and a calculation can end in one that is up to 0.1 eV per atom above the lowest.", "Without a U, r²SCAN can turn an insulating oxide or halide with moments into a metal.", "r²SCAN can give a metal moments that are too large, or that the real one lacks, and can choose the wrong order."], "caution": "The crystal's structure or ground state is in some doubt; see the notes after the results.", "structure": {"origin_choice": 2, "cell": {"a": 5.498, "c": 10.873}, "sites": [["Ce", "4a", 0, 0.75, 0.125], ["Pa", "4b", 0, 0.25, 0.375], ["O", "16f", 0.2676, 0, 0]], "relaxed_in": "r²SCAN", "starting_structure": "a calculated one from the Materials Project"}, "values": {"filled_shells": {"Ce 5d": {"electrons_per_atom": 1.2, "centre_eV": -5.8, "lower_mark_eV": -7.0, "upper_mark_eV": -4.3}, "Ce 4f": {"electrons_per_atom": 1.1, "centre_eV": -1.13, "lower_mark_eV": -4.8, "upper_mark_eV": 0.0}, "Pa 6d": {"electrons_per_atom": 1.5, "centre_eV": -6.35, "lower_mark_eV": -7.1, "upper_mark_eV": -4.9}, "Pa 5f": {"electrons_per_atom": 1.5, "centre_eV": -4.68, "lower_mark_eV": -6.1, "upper_mark_eV": -1.9}, "O 2p": {"electrons_per_atom": 4.6, "centre_eV": -5.14, "lower_mark_eV": -6.8, "upper_mark_eV": -3.8}}, "states_at_the_fermi_level_per_eV_per_atom": 0.32, "mean_states_per_eV_per_atom_in_ranges_from_the_fermi_level": {"−1.5 to 0 eV": 0.11, "−0.3 to 0 eV": 0.54, "0 to 0.3 eV": 0.48, "0 to 1.5 eV": 1.8}, "shares_at_the_fermi_level_percent": {"Ce 4f": 73, "Pa 5f": 23, "O 2p": 2, "Ce 5d": 2, "Pa 6d": 1}, "states_at_the_fermi_level_per_eV_per_atom_of_its_element": {"Ce 5d": 0.034, "Ce 4f": 1.39, "Pa 6d": 0.014, "Pa 5f": 0.43, "O 2p": 0.009}}, "ground_state": {"method": "r²SCAN", "program": "our DFT code", "energy_above_hull_meV_per_atom": 21, "magnetic_order": "ferromagnetic", "kind_of_order_is_decided_in_this_method": false}, "notes_on_the_results": {"notes": ["Within 1.5 eV of the Fermi level the density of states, per eV and atom and averaged over about 0.1 eV, is highest (3.04) at +0.90 eV. It stays above half of that from +0.43 to +1.28 eV. Unaveraged, it is under 0.002, as in a gap or a very light band, from about −3.44 to −0.29 eV.", "The remaining notes are on the crystal's structure and ground state.", "The crystal lies 21 meV per atom above another structure of this formula, one from Alexandria in space group R-3m.", "The magnetic order is undecided, since the lowest states are too close to rank with confidence.", "In its magnetic order, a distortion strains the crystal by up to 0.3%, which is averaged out in the structure that is given.", "Spin–orbit coupling takes the ground state's density of states at the Fermi level from 0.32 to 0.39 per eV per atom."]}, "run_times": {"this_property": ["Our DFT code, r²SCAN single point with density of states (24 atoms, 7×7×7 k-mesh, 14×14×14 k-mesh for the density of states, spin-polarised): 15 min on 16 vCPUs (Intel Xeon)."]}}